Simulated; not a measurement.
{"formula": "Sb2Se3", "space_group": "Pnma", "property": "point defect", "of": {"defect": "Br on Se's site", "site": ["Se", "4c", 0.2403, 0.25, 0.2336]}, "method": {"name": "HSE06 supercell at one k-point, with the atoms held where r²SCAN+rVV10 left them after a search in PBEsol, and corrected for its size", "program": "VASP 6.6.1, with our DFT code for the band gap and the permittivities, our DFT code for the step to the valence-band top, and pydefect 0.10.1 for the correction", "known_error": "Twenty donors' levels were 0.13 eV from measured ones on average, but the eight deeper than 0.1 eV were 0.3 off and the worst 1.2. Any check of this hybrid's levels against measurement, here or in the notes, used r²SCAN's step from the supercell's highest filled level to the valence-band top. None was repeated with the hybrid's own step, which is used here. That step is calculated in our DFT code, and is taken to be the same in VASP."}, "notes": ["Charges from +1 to −1 were calculated, in a supercell of 60 atoms whose images lie 11.5 Å apart. There, at one mean-value k-point, away from Γ, VASP relaxed 13 defect structures with PBEsol, and then, with r²SCAN+rVV10, the best at each charge that the defect held. A relaxation stops, often at its first step in the second functional, once it is predicted to gain under 4 meV more in the first or 8 meV in the second, and that gain is counted. One that runs out of steps may have up to 50 meV left. The size correction (after Kumagai and Oba) uses a static permittivity of 11.5 to 16.3 by axis. Of three sites it is on the one that is lowest at a charge of +1, by 0.13 and 0.20 eV in PBEsol. Its other charges were started only there, and on another site its levels may differ.", "Only the nearest neighbours are listed, so longer bonds may be left out.", "The remaining notes are on the crystal's structure and ground state.", "A crystal with this formula and space group has been made, but this one began from another, predicted structure, and needn't have the same arrangement of atoms.", "Without spin–orbit coupling, a narrow gap in r²SCAN+rVV10 of a compound of Sb, Te, Hg or Tl can be too wide as well as too narrow."], "caution": "Some of these results are doubtful; see the notes after them.", "structure": {"cell": {"a": 12.557, "b": 3.818, "c": 12.446}, "sites": [["Sb", "4c", 0.0339, 0.25, 0.2383], ["Sb", "4c", 0.2453, 0.25, 0.442], ["Se", "4c", 0.1109, 0.25, 0.961], ["Se", "4c", 0.2403, 0.25, 0.2336], ["Se", "4c", 0.485, 0.25, 0.8837]], "relaxed_in": "r²SCAN+rVV10", "starting_structure": "a calculated one from the Alexandria database"}, "values": {"host_band_gap_eV": 0.89, "stable_charges": [1, -1], "transition_levels": [{"charges": "+1/-1", "above_valence_band_eV": 0.58, "below_conduction_band_eV": 0.3}]}, "ground_state": {"method": "r²SCAN+rVV10", "program": "our DFT code", "energy_above_hull_meV_per_atom": 67, "magnetic_order": "none"}, "notes_on_the_results": {"notes": ["The perfect crystal gains by a distortion that a defect or a carrier set off in another calculation, so it is probably unstable at 0 K, and these numbers are for the undistorted form.", "VASP then ran HSE06 on four of the defect's structures and on the perfect cell, with the atoms held. Those are the states that were stable in r²SCAN or might become so, and the hybrid hasn't tested any other charge. The valence-band top is the perfect cell's highest level, moved by HSE06's own step from its k-point to the true top, and the gap of 0.9 eV is HSE06's by our DFT code. These values leave out spin–orbit coupling, which narrows the ground state's gap by 0.07 eV. The step from the perfect cell's highest filled level to the valence-band top is 0.24 eV, by two HSE06 runs in our DFT code on r²SCAN+rVV10's structures: the perfect supercell at its one k-point, and the crystal's own cell on a k-mesh. Having only one k-point shifts that level, usually downwards through the exact exchange, and counting the step from it cancels that error.", "As the Fermi level rises through the gap, the defect's charge goes from +1 to −1. (+1/−1) lies 0.58 eV above the valence-band top and 0.30 eV below the conduction-band bottom. It takes more than one electron at once (negative U), and there the charge 0 lies 0.12 eV higher.", "Counting from the valence-band top, the study from r²SCAN+rVV10's energies, in the same gap, has (+1/−1) at 0.55 eV.", "At a charge of +1, it has 2 Sb at 2.67 to 3.10 Å, where Se had 2 Sb at 2.59 Å. At a charge of −1, it has 3 Sb at 2.86 to 3.33 Å and 1 Se at 3.45 Å, where Se had 2 Sb at 2.59 Å (of which 1 Sb is now 4.05 Å away), and lies 1.2 Å off the site, and one Sb atom has moved 1.3 Å towards the defect's site.", "The remaining notes are on the crystal's structure and ground state.", "The crystal lies 67 meV per atom above another structure of this formula, a measured one (COD 1537807) in space group Pnma too but with its atoms arranged differently."]}, "run_times": {"this_property": ["Our DFT code, r²SCAN single point (20 atoms, 20 k-points): 20 s on 4 vCPUs (AMD EPYC).", "Our DFT code, r²SCAN single point (20 atoms, 90 k-points): 13 s on 16 vCPUs (AMD EPYC).", "Our DFT code, r²SCAN single point with band energies (20 atoms, 40 k-points, bands at 74 k-points): 32 s on 16 vCPUs (AMD EPYC).", "Our DFT code, r²SCAN single point with band energies, 2 runs (20 atoms, bands at 4 k-points): 17 s (32 k-points) and 30 s (40 k-points) on 4 vCPUs (AMD EPYC).", "Our DFT code, HSE06 single point with band energies (20 atoms, 32 k-points, bands at 1 k-point): 3.0 min on 32 vCPUs (AMD EPYC).", "Our DFT code, r²SCAN DFPT Γ-point phonons, permittivity and Born charges with their ground state (20 atoms, 90 k-points, further k-points of its own for the field's response): 4.6 min on 16 vCPUs (Intel Xeon).", "pydefect, finite-size charge corrections, 20 runs: 2 to 4 s each on 4 vCPUs, summing to 49 s.", "Our DFT code, HSE06 single point of the perfect supercell for the step to the valence-band top (60 atoms, 1 k-point): 74 s on 16 vCPUs (Intel Xeon).", "Our DFT code, HSE06 single point with band edges for the step to the valence-band top (20 atoms, 28 k-points): 2.1 min on 16 vCPUs (Intel Xeon).", "Its runs, timed or not, include those on the perfect crystal, and the semilocal search for the defect's structures."]}}